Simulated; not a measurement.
{"formula": "LiCa2Zn2P3", "space_group": "P6_3/mmc", "property": "effective masses", "method": {"name": "r²SCAN without spin–orbit coupling or phonons, as the bare bands' conductivity masses, averaged over each edge's carriers at 300 K", "program": "The DFT code and BoltzTraP2 26.3.1", "known_error": "In our tests against HSE06 with spin–orbit coupling, r²SCAN's mean masses were 8% off for the electrons of 12 semiconductors and 13% off for the holes of nine, which were mostly too light."}, "notes": ["A carrier's mass is the harmonic mean over directions.", "The distance to the next band is the least at one k-point, among the states within 0.1 eV of the edge.", "Spin–orbit coupling splits a degenerate valence top, and can make the holes' density-of-states mass lighter.", "The remaining notes are on the crystal's structure and ground state.", "The gap in r²SCAN is typically 20 to 30% too narrow, by our tests."], "caution": "Some of these results are doubtful; see the notes after them.", "values": {"electron_mass_mₑ": 0.24, "electron_masses_by_direction_mₑ": {"in the ab plane": 0.17, "along c": 3.2}, "electron_density_of_states_mass_mₑ": 0.61, "effective_density_of_conduction_states_at_300_K_per_cm3": 1.2e+19, "conduction_bottom_at": "Γ", "distance_to_the_next_conduction_band_eV": 0.0, "hole_mass_mₑ": 0.47, "hole_masses_by_direction_mₑ": {"in the ab plane": 0.41, "along c": 0.65}, "hole_density_of_states_mass_mₑ": 0.74, "effective_density_of_valence_states_at_300_K_per_cm3": 1.6e+19, "valence_top_at": "Γ", "distance_to_the_next_valence_band_eV": 0.0}, "structure": {"cell": {"a": 4.089, "c": 21.061}, "sites": [["Li", "2c", "1/3", "2/3", 0.25], ["Ca", "4e", 0, 0, 0.1594], ["Zn", "4f", "1/3", "2/3", 0.5432], ["P", "2d", "1/3", "2/3", 0.75], ["P", "4f", "1/3", "2/3", 0.0758]], "relaxed_in": "r²SCAN", "starting_structure": "a calculated one, made by putting other elements into a structure from the Materials Project or the Crystallography Open Database and relaxing it with the learned potential PET-OMat"}, "ground_state": {"method": "r²SCAN", "program": "dft", "energy_above_hull_meV_per_atom": 21, "magnetic_order": "none"}, "notes_on_the_results": {"notes": ["Two bands meet at the valence top, to within 5 meV.", "HSE06 puts the conduction bottom at M, so the electrons' masses may differ from these."]}, "run_times": {"this_property": ["r²SCAN single point with band energies (16 atoms, 72 k-points, bands at 28 k-points): 18 s on 4 vCPUs (Intel Xeon).", "r²SCAN single point with band energies, 5 runs (16 atoms, 72 k-points): from 9 s (bands at 78 k-points) to 34 s (bands at 320 k-points) on 16 vCPUs (Intel Xeon), summing to 83 s.", "BoltzTraP2, band interpolation and Boltzmann transport (16 atoms, 9 bands, 391 irreducible k-points): 11 s on 4 vCPUs (AMD EPYC).", "Together these used 24 vCPU-minutes."]}}